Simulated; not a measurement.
{"formula": "Bi2Te3", "space_group": "R-3m", "property": "the elastic constants, and the bulk, shear and Young's moduli, in HSE06+D3", "method": {"name": "small strains in HSE06, starting from the crystal as relaxed in HSE06+D3", "program": "dft", "run_in": "HSE06+D3", "as_run": ["The DFT code strained the relaxed crystal in HSE06+D3. Its stresses are corrected for a coarse k-mesh by runs of r²SCAN+rVV10."], "in_general": "The crystal is relaxed in HSE06, with D3 dispersion if its ground state is in HSE06+D3 or has layers, chains or molecules, and strained slightly along each independent direction, in its magnetic order. Each cell's atoms are relaxed on a coarse k-mesh, and r²SCAN's change of stress on a fine one corrects for that, except in magnetic, correlated or nearly gapless insulators. The moduli are Hill's means at 0 K. The DFT code relaxes the crystal and each strained cell's atoms, and gives the stresses. Our own scripts combine them and fit the constants."}, "notes": ["The DFT code strained the relaxed crystal in HSE06+D3. Its stresses are corrected for a coarse k-mesh by runs of r²SCAN+rVV10."], "caution": "Some of these results are doubtful; see the notes after them.", "values": {"bulk_modulus_in_HSE06+D3_in_GPa": 42, "shear_modulus_in_HSE06+D3_in_GPa": 26, "Young's_modulus_in_HSE06+D3_in_GPa": 65}, "structure": {"cell": {"a": 4.316, "c": 30.119}, "sites": [["Bi", "6c", 0, 0, 0.3999], ["Te", "3a", 0, 0, 0], ["Te", "6c", 0, 0, 0.21]], "relaxed_in": "HSE06+D3", "starting_structure": "a measured one from the Crystallography Open Database"}, "notes_on_the_results": {"notes": ["Elastic constants in GPa (atoms relaxed under strains of about 1%, x along a and y in the plane of a and b): C₁₁ = 85.2, C₁₂ = 20.8, C₁₃ = 29.4, C₃₃ = 54.8, C₄₄ = 37.5, C₁₄ = −19.6.", "A polycrystal, by Hill's mean: bulk modulus 42.2 GPa, shear modulus 26.3 GPa, Young's modulus 65.3 GPa, Poisson's ratio 0.24. The crystal is so anisotropic that the mean is only a rough guide, since Reuss's and Voigt's bounds put the shear modulus between 21.5 and 31.1 GPa.", "Held at the hybrid's lattice and not its own, and with its atoms relaxed, r²SCAN+rVV10 gives a bulk modulus of 51.7 GPa and a shear modulus of 27.4 GPa."]}, "run_times": {"this_calculation": ["r²SCAN+rVV10 relaxation in a fixed cell for the elastic constants, 5 runs (5 atoms, 16×16×16 k-mesh): from 2.7 min (4 steps) to 7.5 min (5 steps) on 16 vCPUs (Intel Xeon), summing to 21 min.", "HSE06+D3 relaxation in a fixed cell for the elastic constants, 4 runs (5 atoms, 50 k-points): from 2.1 min (2 steps) to 7.8 min (3 steps) on 16 vCPUs (Intel Xeon), summing to 19 min.", "r²SCAN+rVV10 single point for the elastic constants, 4 runs (5 atoms, 50 k-points): 21 to 28 s each on 4 vCPUs (Intel Xeon), summing to 1.7 min.", "r²SCAN+rVV10 single point for the elastic constants, 4 runs (5 atoms, 16×16×16 k-mesh): 39 to 96 s each on 16 vCPUs (Intel Xeon), summing to 4.1 min.", "Together these used 12 vCPU-hours."]}}